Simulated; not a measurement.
{"formula": "RbK2SnSb3", "space_group": "Cm", "property": "Mössbauer parameters", "of": {"nucleus": "121Sb"}, "method": {"name": "r²SCAN+rVV10", "program": "dft", "known_error": "These runs use's own PAW data, which differ from the ground state's."}, "notes": ["The parameters are for atoms at rest. Velocities are for the γ ray of 37.13 keV. The coupling is eQVzz, for the ground level's tabulated quadrupole moment Q of −543 mb (Stone, IAEA, INDC(NDS)-0833, 2021). A site's number counts its element's sites in the structure's order.", "Spin–orbit coupling is left out, which can move the gradients at and beside Sn and Sb. In our tests it moved some heavy elements' by next to nothing, and Bi's in Bi₂Se₃ by over half."], "caution": "The crystal's structure or ground state is in some doubt; see the notes after the results.", "values": {"sites": {"Sb1": {"isomer_shift_mm_per_s": -0.39, "quadrupole_coupling_mm_per_s": 22.61, "Vzz_1e21_V_per_m2": -51.6, "asymmetry": 0.35, "Vzz_axis": "at 90° to its shortest bond (to Sb)"}, "Sb2": {"isomer_shift_mm_per_s": 0.15, "quadrupole_coupling_mm_per_s": 10.92, "Vzz_1e21_V_per_m2": -24.9, "asymmetry": 0.41, "Vzz_axis": "at 85° to its shortest bond (to Sn)"}, "Sb3": {"isomer_shift_mm_per_s": -1.05, "quadrupole_coupling_mm_per_s": 14.26, "Vzz_1e21_V_per_m2": -32.5, "asymmetry": 0.44, "Vzz_axis": "at 80° to its shortest bond (to Sb)"}}, "mean_isomer_shift_mm_per_s": -0.43}, "structure": {"cell": {"a": 17.741, "b": 4.305, "c": 7.076, "beta": 96.59}, "sites": [["Rb", "2a", 0, 0, 0], ["K", "2a", 0.2897, 0, 0.7381], ["K", "2a", 0.703, 0, 0.2461], ["Sn", "2a", 0.0862, 0, 0.4903], ["Sb", "2a", 0.3663, 0, 0.2523], ["Sb", "2a", 0.6276, 0, 0.7503], ["Sb", "2a", 0.9207, 0, 0.5009]], "relaxed_in": "r²SCAN+rVV10", "starting_structure": "a calculated one, made by putting other elements into a structure from the Materials Project or the Crystallography Open Database and relaxing it with the learned potential PET-OMat"}, "ground_state": {"method": "r²SCAN+rVV10", "program": "dft", "energy_above_hull_meV_per_atom": 18, "magnetic_order": "none"}, "notes_on_the_results": {"notes": ["By Löwdin's projections in the DFT code, Sb1's valence shell holds 1.74 s and 3.86 p electrons, of which the p orbital along the axis of Vzz holds 1.74 electrons, and the two across it 1.06 each on average; Sb2's valence shell holds 1.69 s and 4.01 p electrons, of which the p orbital along the axis of Vzz holds 1.63 electrons, and the two across it 1.19 each on average; Sb3's valence shell holds 1.71 s and 3.45 p electrons, of which the p orbital along the axis of Vzz holds 1.42 electrons, and the two across it 1.01 each on average. These counts move charge from anions to cations, so they compare only between sites with like neighbours, and to about 0.03 electron. In our tests such counts followed large changes of a gradient, but not always those of about 10%. In a few test crystals an s electron was worth about −19 mm/s of shift, and a p electron +1.", "The isomer shift is against InSb, from the density at the nucleus by a straight line that is fitted to the measured shifts of 16 sites. How well it ranks similar crystals hasn't been tested.", "The remaining notes are on the crystal's structure and ground state.", "The ground state's bands, in r²SCAN+rVV10, touch or overlap only slightly, and that functional can close a real gap."]}, "run_times": {"this_property": ["r²SCAN+rVV10 single point with electric field gradients (7 atoms, 1,600 k-points): 2.0 min on 16 vCPUs (Intel Xeon).", "r²SCAN+rVV10 single point with electric field gradients on a coarser k-mesh as a check (7 atoms, 756 k-points): 1.8 min on 4 vCPUs (Intel Xeon).", "r²SCAN+rVV10 single point (7 atoms, 162 k-points): 70 s on 4 vCPUs (Intel Xeon).", "Together these used 45 vCPU-minutes."]}}